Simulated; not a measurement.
{"formula": "Hg2TeO3", "space_group": "Pma2", "property": "infrared spectrum", "method": {"name": "r²SCAN+rVV10, from the harmonic vibrations at Γ and the Born charges, with the response to a field in r²SCAN", "program": "dft", "known_error": "In our tests of r²SCAN on 200 measured infrared and Raman lines of 41 crystals, half of the frequencies were within 1.6% and nine in ten within 7%, soft ones worst, but no intensity was compared with a measurement."}, "notes": ["By symmetry, the optical modes are 8A2, seen in Raman spectra alone; and 9A1 + 7B1 + 9B2, seen in both Raman and infrared spectra.", "Only a few kinds of bond are examined in naming a mode's motion, so it may also stretch others.", "The lines are at their harmonic, transverse frequencies, and a negative one is imaginary. Stability away from Γ wasn't calculated. Intensities are areas, averaged over directions and for a mole of the formula as it's written. A relative one has the largest as 100, and is null where symmetry forbids the line. Brackets give the direction of the field that is absorbed. Only the main shares of the kinetic energy are given.", "The values leave out spin–orbit coupling.", "The remaining notes are on the crystal's structure and ground state.", "The gap in r²SCAN+rVV10 is typically 20 to 30% too narrow, by our tests."], "caution": "Some of these results are doubtful; see the notes after them.", "values": {"infrared_active_lines": 25, "strongest_line_cm-1": null, "as_calculated_for_the_unstable_structure": {"strongest_line_cm-1": 581, "its_intensity_km_per_mol": 823, "total_intensity_km_per_mol": 3142, "highest_polar_longitudinal_frequency_cm-1": 735, "lines": [{"frequency_cm-1": -25, "symmetry": "B2 (∥ b)", "relative_intensity": 0, "raman_active": true, "kinetic_energy": "Te 59%, O 29%", "motion": "shifts TeO₃ groups"}, {"frequency_cm-1": 13, "symmetry": "B1 (∥ a)", "relative_intensity": 5, "raman_active": true, "kinetic_energy": "Hg 79%, O 21%"}, {"frequency_cm-1": 23, "symmetry": "A2", "relative_intensity": null, "raman_active": true, "kinetic_energy": "Hg 96%"}, {"frequency_cm-1": 43, "symmetry": "B1 (∥ a)", "relative_intensity": 2, "raman_active": true, "kinetic_energy": "Hg 85%"}, {"frequency_cm-1": 46, "symmetry": "A2", "relative_intensity": null, "raman_active": true, "kinetic_energy": "Hg 93%"}, {"frequency_cm-1": 49, "symmetry": "A1 (∥ c)", "relative_intensity": 3, "raman_active": true, "kinetic_energy": "Te 47%, Hg 33%, O 20%", "motion": "shifts TeO₃ groups"}, {"frequency_cm-1": 49, "symmetry": "B2 (∥ b)", "relative_intensity": 0, "raman_active": true, "kinetic_energy": "Hg 92%"}, {"frequency_cm-1": 56, "symmetry": "B2 (∥ b)", "relative_intensity": 0, "raman_active": true, "kinetic_energy": "Hg 85%"}, {"frequency_cm-1": 61, "symmetry": "A1 (∥ c)", "relative_intensity": 0, "raman_active": true, "kinetic_energy": "Hg 96%"}, {"frequency_cm-1": 68, "symmetry": "B1 (∥ a)", "relative_intensity": 15, "raman_active": true, "kinetic_energy": "Hg 46%, O 32%, Te 22%"}, {"frequency_cm-1": 96, "symmetry": "A1 (∥ c)", "relative_intensity": 1, "raman_active": true, "kinetic_energy": "Te 71%, O 17%", "motion": "shifts TeO₃ groups"}, {"frequency_cm-1": 97, "symmetry": "A2", "relative_intensity": null, "raman_active": true, "kinetic_energy": "Te 58%, O 29%", "motion": "shifts TeO₃ groups"}, {"frequency_cm-1": 141, "symmetry": "B2 (∥ b)", "relative_intensity": 2, "raman_active": true, "kinetic_energy": "Te 50%, Hg 33%, O 17%"}, {"frequency_cm-1": 164, "symmetry": "A2", "relative_intensity": null, "raman_active": true, "kinetic_energy": "Hg 56%, O 41%"}, {"frequency_cm-1": 193, "symmetry": "B1 (∥ a)", "relative_intensity": 12, "raman_active": true, "kinetic_energy": "O 97%", "motion": "turns TeO₃ groups"}, {"frequency_cm-1": 196, "symmetry": "A1 (∥ c)", "relative_intensity": 16, "raman_active": true, "kinetic_energy": "Hg 67%, O 24%"}, {"frequency_cm-1": 210, "symmetry": "B1 (∥ a)", "relative_intensity": 8, "raman_active": true, "kinetic_energy": "O 52%, Te 31%, Hg 17%", "motion": "turns TeO₃ groups"}, {"frequency_cm-1": 228, "symmetry": "B2 (∥ b)", "relative_intensity": 0, "raman_active": true, "kinetic_energy": "O 62%, Te 33%", "motion": "bends TeO₃ groups"}, {"frequency_cm-1": 240, "symmetry": "A2", "relative_intensity": null, "raman_active": true, "kinetic_energy": "O 41%, Hg 38%, Te 20%"}, {"frequency_cm-1": 242, "symmetry": "A1 (∥ c)", "relative_intensity": 56, "raman_active": true, "kinetic_energy": "O 54%, Te 27%, Hg 19%"}, {"frequency_cm-1": 245, "symmetry": "A2", "relative_intensity": null, "raman_active": true, "kinetic_energy": "O 100%", "motion": "turns TeO₃ groups"}, {"frequency_cm-1": 285, "symmetry": "B2 (∥ b)", "relative_intensity": 5, "raman_active": true, "kinetic_energy": "O 99%", "motion": "bends TeO₃ groups"}, {"frequency_cm-1": 291, "symmetry": "A1 (∥ c)", "relative_intensity": 9, "raman_active": true, "kinetic_energy": "O 98%", "motion": "bends TeO₃ groups"}, {"frequency_cm-1": 400, "symmetry": "B1 (∥ a)", "relative_intensity": 17, "raman_active": true, "kinetic_energy": "O 97%", "motion": "bends TeO₃ groups"}, {"frequency_cm-1": 416, "symmetry": "A2", "relative_intensity": null, "raman_active": true, "kinetic_energy": "O 96%", "motion": "bends TeO₃ groups"}, {"frequency_cm-1": 431, "symmetry": "B2 (∥ b)", "relative_intensity": 54, "raman_active": true, "kinetic_energy": "O 94%", "motion": "bends TeO₃ groups"}, {"frequency_cm-1": 433, "symmetry": "A1 (∥ c)", "relative_intensity": 0, "raman_active": true, "kinetic_energy": "O 93%", "motion": "bends TeO₃ groups"}, {"frequency_cm-1": 581, "symmetry": "B1 (∥ a)", "relative_intensity": 100, "raman_active": true, "kinetic_energy": "O 87%", "motion": "stretches Te–O antisymmetrically"}, {"frequency_cm-1": 606, "symmetry": "B2 (∥ b)", "relative_intensity": 2, "raman_active": true, "kinetic_energy": "O 94%", "motion": "stretches Te–O"}, {"frequency_cm-1": 629, "symmetry": "A1 (∥ c)", "relative_intensity": 49, "raman_active": true, "kinetic_energy": "O 94%", "motion": "stretches Te–O"}, {"frequency_cm-1": 668, "symmetry": "A2", "relative_intensity": null, "raman_active": true, "kinetic_energy": "O 89%", "motion": "stretches Te–O antisymmetrically"}, {"frequency_cm-1": 721, "symmetry": "B2 (∥ b)", "relative_intensity": 25, "raman_active": true, "kinetic_energy": "O 91%", "motion": "stretches Te–O"}, {"frequency_cm-1": 723, "symmetry": "A1 (∥ c)", "relative_intensity": 0, "raman_active": true, "kinetic_energy": "O 91%", "motion": "stretches Te–O"}]}}, "structure": {"cell": {"a": 11.258, "b": 5.841, "c": 3.546}, "sites": [["Hg", "4d", 0.0605, 0.1849, 0], ["Te", "2c", 0.25, 0.5612, 0.4166], ["O", "2c", 0.25, 0.2491, 0.5208], ["O", "4d", 0.1244, 0.5339, 0.053]], "relaxed_in": "r²SCAN+rVV10", "starting_structure": "a calculated one from the Materials Project"}, "ground_state": {"method": "r²SCAN+rVV10", "program": "dft", "energy_above_hull_meV_per_atom": 46, "magnetic_order": "none"}, "notes_on_the_results": {"notes": ["No line or strength counts as a value, since the structure is unstable.", "The Born charges, as means over directions and each element's atoms, are 1.55 for Hg, 3.37 for Te and −2.16 for O. A line's dipole needn't follow from the mean Born charges, since their principal values run from 0.74 to 2.33 for Hg, from 1.74 to 4.89 for Te and from −3.03 to −1.40 for O.", "An imaginary frequency means that in r²SCAN+rVV10 the crystal would distort along that vibration. Moving the atoms along the vibration at 25i cm⁻¹ would lower the space group to Pm.", "The remaining notes are on the crystal's structure and ground state.", "The crystal lies 46 meV per atom above another structure of this formula, one built by analogy with a form of Hg₂SeO₃, in space group Ibam."]}, "run_times": {"this_property": ["r²SCAN+rVV10 finite-difference Γ-point phonons with their ground state (12 atoms, 64 k-points): 71 s on 16 vCPUs (AMD EPYC).", "r²SCAN DFPT permittivity and Born charges with their ground state (12 atoms, 64 k-points, further k-points of its own for the field's response): 26 s on 16 vCPUs (AMD EPYC).", "Together these used 26 vCPU-minutes."]}}